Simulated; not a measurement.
{"formula": "CePd2Zn3", "space_group": "P6/mmm", "property": "plasma frequency and Fermi velocity", "method": {"name": "r²SCAN", "program": "The DFT code and BoltzTraP2 26.3.1", "known_error": "In our tests on 28 metals, its plasma frequencies missed the measured ones by 13% in the median and were mostly too high, most of all in the magnets Fe and FeSn, at 1.7 and 2.6 times the measured."}, "notes": ["BoltzTraP2 interpolated the bands from 2180 irreducible k-points. The sums over the Fermi surface are at 300 K, without spin–orbit coupling. The plasma frequency is Drude's, unscreened. All electrons are taken to have one mean free path λ, which isn't calculated. Correlations that make electrons heavier are left out.", "These are the figures of the magnetic order that is given, and can change much with that order.", "Where Ce's 4f states lie at the Fermi level, their correlation can make the real velocity and plasma frequency far lower.", "The remaining notes are on the crystal's structure and ground state.", "r²SCAN leaves the 4f electron of trivalent Ce at the Fermi level, which can make an insulator a metal. A partly filled 4f shell has several states in r²SCAN, and a calculation can end in one that is up to 0.1 eV per atom above the lowest.", "r²SCAN can give a metal moments that are too large, or that the real one lacks, and can choose the wrong order."], "caution": "The crystal's structure or ground state is in some doubt; see the notes after the results.", "structure": {"cell": {"a": 5.348, "c": 4.291}, "sites": [["Ce", "1a", 0, 0, 0], ["Pd", "2c", "1/3", "2/3", 0], ["Zn", "3g", 0.5, 0, 0.5]], "relaxed_in": "r²SCAN", "starting_structure": "a calculated one from the Materials Project"}, "values": {"plasma_frequency_eV": 5.34, "rms_fermi_velocity_1e5_m_per_s": 5.46, "resistivity_times_mean_free_path_1e-16_ohm_m2": 10.5, "lowest_plasma_frequency_eV": 4.47, "highest_plasma_frequency_eV": 6.74, "resistivity_times_mean_free_path_along_best_axis_1e-16_ohm_m2": 7.09, "resistivity_times_mean_free_path_along_worst_axis_1e-16_ohm_m2": 13.8, "spin_polarisation_of_current_percent": -23}, "ground_state": {"method": "r²SCAN", "program": "dft", "energy_above_hull_meV_per_atom": 0, "magnetic_order": "ferromagnetic", "kind_of_order_is_decided_in_this_method": false}, "notes_on_the_results": {"notes": ["The plasma frequency is 4.47 eV in the ab plane and 6.74 along c, with a root mean square of 5.34.", "The resistivity times λ is 13.8 × 10⁻¹⁶ Ω m² in the ab plane and 7.09 along c, with a harmonic mean of 10.5.", "The mean plasma frequency is 3.32 eV for the majority spin and 4.18 eV for the minority spin, which add in squares. In these sums the two spins have 0.39 and 0.26 states per eV and atom, with root-mean-square velocities of 4.37 and 6.79 × 10⁵ m/s. With one relaxation time, the current's spin polarisation is 23%, in favour of the minority spin.", "The remaining notes are on the crystal's structure and ground state.", "The magnetic order is undecided, since the lowest states are too close to rank with confidence."]}, "run_times": {"this_property": ["r²SCAN single point with band energies, 8 runs (6 atoms, 864 k-points, spin-polarised): from 2.5 min (bands at 320 k-points) to 4.5 min (bands at 301 k-points) on 16 vCPUs (AMD EPYC), summing to 28 min.", "BoltzTraP2, band interpolation and Boltzmann transport, 4 runs (6 atoms, 9 bands): from 14 s (135 irreducible k-points) to 38 s (2,180 irreducible k-points) on 4 vCPUs (AMD EPYC), summing to 87 s.", "Together these used 7.7 vCPU-hours."]}}